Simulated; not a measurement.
{"material": "amorphous Y₂Zr₂O₇ on GaN", "family": "amorphous insulators on GaN and silicon carbide", "design": {"channel": "GaN", "host": "Y", "guest": "Zr", "share": 0.5, "nitrogen": 0}, "what": "one cell of amorphous Y₂Zr₂O₇", "formula": "Y18Zr18O63", "method": "Quenched from the melt with the learned potential PET-MAD, which also gave the vibrations, and relaxed with its cell in r²SCAN (our DFT code). The gap with vibrations is from one snapshot, so its difference from the gap at rest is noisy. A gap is at Γ. It passes over one filled level for every 20 anions, and up to as many empty ones that are spread over fewer than ten atoms. The optical permittivity is from r²SCAN in VASP.", "check_against_measurements": {"summary": "Barriers for holes were compared with 18 photoemission values from three groups, mostly of simple oxides on GaN. A change of insulator within one group's values was 0.63 eV off, against 1.03 eV for predicting no change, but among the metal oxides alone it was hardly better than predicting no change. Barriers for electrons failed the same check (1.6 eV off, no better than no change), and oxynitrides, the interface's own dipole and the other properties are unchecked.", "properties": {"barrier for holes": {"bar": "missed, with an error in a change of 0.63 eV, where 0.5 was allowed and predicting no change gives 1.03", "least_change_taken_as_resolved": "0.65 eV"}}, "failed": {"barrier for electrons": "an error in a change of 1.63 eV, against a bar of 0.50 and 1.60 for predicting no change"}}, "known_limit": "Against 12 measured cases on GaN and SiC, ten of this method's conduction edges were within about 0.8 eV, as often high as low. MgO's was about 3 eV too low, and that of an oxide of Al and Ti 1.5 eV too high. So a change in the barrier for electrons between insulators was no better than predicting none.", "caveats": ["By our own rule, a cell is partly crystallised if its cations' strongest Bragg peak is over half a perfect crystal's. Glassy ones have 0.15 to 0.4 of it, and some lie between.", "The hybrid's gaps of these glasses can miss those of real films by about 2 eV either way. Silica's is 9.9 eV against a measured 8.9 (Afanas'ev and Stesmans, 2000), and MgO's barriers on GaN are 2.3 eV for holes and 0.1 for electrons, against a measured 1.2 and 2.8 (Supardan and colleagues, 2019)."], "quench_ps": 14.1, "partly_crystallised": false, "density_g_cm3": 5.108, "optical_permittivity_zz": 4.08, "gap_ev": {"r2scan": 4.337, "hse06": 5.408, "dielectric_dependent_pbe0": 6.123, "dielectric_dependent_pbe0_with_vibrations": 5.71}, "cations": {"Y": {"anions_around": 7.0, "median_bond_angstrom": 2.311}, "Zr": {"anions_around": 6.278, "median_bond_angstrom": 2.109}}, "largest_force_left_ev_angstrom": 0.223, "structure_from_learned_potential": {"lattice_angstrom": [[11.154, 0.0, 0.0], [0.0, 11.154, 0.0], [0.0, 0.0, 11.154]], "sites_fractional": [["O", 0.6472, 0.7678, 0.0764], ["Y", 0.3385, 0.92, 0.1872], ["Y", 0.6367, 0.7881, 0.4663], ["Y", 0.0986, 0.1646, 0.1037], ["O", 0.343, 0.7133, 0.1906], ["O", 0.5945, 0.6643, 0.636], ["O", 0.2288, 0.2968, 0.4883], ["Y", 0.9008, 0.1784, 0.7053], ["Y", 0.262, 0.3714, 0.9249], ["Zr", 0.1887, 0.7312, 0.6762], ["O", 0.237, 0.0698, 0.5516], ["O", 0.8946, 0.5572, 0.8515], ["Y", 0.4169, 0.5198, 0.1968], ["Zr", 0.9263, 0.3917, 0.9213], ["O", 0.4562, 0.3878, 0.3532], ["O", 0.0376, 0.0328, 0.8256], ["O", 0.3614, 0.1339, 0.2499], ["O", 0.6598, 0.4897, 0.8153], ["Zr", 0.6127, 0.3106, 0.7806], ["O", 0.6978, 0.9225, 0.2944], ["Zr", 0.5331, 0.5364, 0.9403], ["Y", 0.1125, 0.4099, 0.6146], ["O", 0.4901, 0.3271, 0.6464], ["O", 0.4718, 0.3647, 0.9012], ["O", 0.3606, 0.5367, 0.004], ["Zr", 0.8983, 0.971, 0.929], ["O", 0.5092, 0.8893, 0.5837], ["Zr", 0.3448, 0.2147, 0.6264], ["O", 0.9434, 0.0394, 0.553], ["Y", 0.559, 0.0706, 0.2977], ["O", 0.3355, 0.7462, 0.5383], ["O", 0.9276, 0.8412, 0.0718], ["Zr", 0.8834, 0.8847, 0.6571], ["O", 0.0077, 0.3342, 0.7732], ["O", 0.2562, 0.1766, 0.9691], ["O", 0.8821, 0.8078, 0.8305], ["O", 0.1226, 0.2644, 0.2696], ["Y", 0.446, 0.1925, 0.0489], ["O", 0.7935, 0.2794, 0.8624], ["O", 0.8667, 0.6161, 0.1158], ["O", 0.3586, 0.8893, 0.9711], ["O", 0.4739, 0.1303, 0.4972], ["Zr", 0.3482, 0.9336, 0.5003], ["O", 0.703, 0.2119, 0.649], ["O", 0.4603, 0.9057, 0.3562], ["O", 0.9824, 0.0534, 0.3006], ["Y", 0.073, 0.5012, 0.1968], ["O", 0.1169, 0.7525, 0.8501], ["O", 0.7169, 0.386, 0.3407], ["Y", 0.2788, 0.7071, 0.967], ["O", 0.16, 0.9758, 0.1101], ["O", 0.7051, 0.6557, 0.3064], ["Zr", 0.5611, 0.8879, 0.9801], ["O", 0.6177, 0.2087, 0.1501], ["O", 0.728, 0.9963, 0.0031], ["O", 0.3439, 0.3442, 0.1304], ["O", 0.5959, 0.1695, 0.8994], ["O", 0.5014, 0.7075, 0.8982], ["O", 0.396, 0.1008, 0.7511], ["Y", 0.2431, 0.0093, 0.8513], ["O", 0.9193, 0.133, 0.0262], ["O", 0.9188, 0.5145, 0.5845], ["O", 0.8096, 0.7249, 0.5836], ["O", 0.3208, 0.6437, 0.7696], ["O", 0.7186, 0.1516, 0.3957], ["Zr", 0.8514, 0.3939, 0.4628], ["Zr", 0.7748, 0.7794, 0.1949], ["Zr", 0.7374, 0.1838, 0.0238], ["Zr", 0.8303, 0.0137, 0.3984], ["O", 0.5022, 0.0024, 0.1098], ["Y", 0.5861, 0.3019, 0.4754], ["Zr", 0.7551, 0.49, 0.2], ["O", 0.7365, 0.9369, 0.5467], ["Y", 0.0928, 0.1419, 0.4412], ["O", 0.5707, 0.8956, 0.802], ["Y", 0.2541, 0.6769, 0.3742], ["O", 0.9236, 0.4936, 0.3335], ["Y", 0.055, 0.8744, 0.2408], ["O", 0.5969, 0.5098, 0.1054], ["O", 0.0795, 0.682, 0.298], ["Y", 0.6026, 0.0382, 0.6765], ["O", 0.9735, 0.2775, 0.5282], ["O", 0.1088, 0.6226, 0.0433], ["O", 0.2954, 0.8789, 0.7066], ["O", 0.8934, 0.8286, 0.3516], ["O", 0.7073, 0.4403, 0.5734], ["O", 0.2489, 0.3338, 0.732], ["Zr", 0.4632, 0.7625, 0.7177], ["O", 0.8211, 0.3658, 0.0823], ["O", 0.805, 0.0172, 0.7685], ["O", 0.0369, 0.8073, 0.5978], ["Zr", 0.7578, 0.5748, 0.6783], ["Zr", 0.9684, 0.6924, 0.9548], ["Y", 0.9674, 0.6702, 0.462], ["O", 0.1463, 0.5966, 0.5472], ["O", 0.2201, 0.8878, 0.3609], ["O", 0.0779, 0.3695, 0.0238], ["O", 0.2433, 0.493, 0.2927], ["Zr", 0.3028, 0.2987, 0.3089]]}, "structure_after_r2scan": {"lattice_angstrom": [[11.455, 0.587, 0.203], [0.587, 11.59, -0.209], [0.203, -0.209, 10.443]], "sites_fractional": [["O", 0.6789, 0.7264, 0.071], ["Y", 0.3136, 0.9528, 0.1511], ["Y", 0.6657, 0.8002, 0.4862], ["Y", 0.0425, 0.1613, 0.1176], ["O", 0.2394, 0.7824, 0.1531], ["O", 0.6107, 0.691, 0.6531], ["O", 0.2334, 0.2782, 0.4894], ["Y", 0.9062, 0.176, 0.7282], ["Y", 0.1885, 0.347, 0.9344], ["Zr", 0.2066, 0.7121, 0.6465], ["O", 0.2438, 0.0704, 0.5836], ["O", 0.9092, 0.57, 0.8381], ["Y", 0.4731, 0.4061, 0.1556], ["Zr", 0.8954, 0.4217, 0.9455], ["O", 0.4503, 0.3309, 0.344], ["O", 0.0225, 0.0124, 0.7975], ["O", 0.3519, 0.1323, 0.2189], ["O", 0.6904, 0.5385, 0.8595], ["Zr", 0.6268, 0.3648, 0.7762], ["O", 0.6865, 0.9148, 0.3067], ["Zr", 0.5749, 0.5947, 0.0095], ["Y", 0.1057, 0.4002, 0.626], ["O", 0.4978, 0.318, 0.6638], ["O", 0.5553, 0.4117, 0.9586], ["O", 0.4023, 0.5881, 0.0867], ["Zr", 0.9191, 0.9596, 0.957], ["O", 0.494, 0.8797, 0.5612], ["Zr", 0.3553, 0.2089, 0.6278], ["O", 0.9412, 0.0438, 0.5504], ["Y", 0.5391, 0.0647, 0.2844], ["O", 0.2918, 0.7447, 0.4623], ["O", 0.9469, 0.797, 0.0861], ["Zr", 0.9004, 0.8994, 0.6657], ["O", 0.0151, 0.3391, 0.8082], ["O", 0.2095, 0.1537, 0.9718], ["O", 0.9045, 0.8139, 0.8395], ["O", 0.1137, 0.2553, 0.2781], ["Y", 0.4262, 0.1606, 0.9879], ["O", 0.7893, 0.3098, 0.8557], ["O", 0.894, 0.56, 0.0991], ["O", 0.3163, 0.893, 0.9364], ["O", 0.493, 0.1296, 0.5057], ["Zr", 0.328, 0.9159, 0.4795], ["O", 0.7369, 0.2358, 0.6194], ["O", 0.4292, 0.915, 0.3157], ["O", 0.9665, 0.0686, 0.2928], ["Y", 0.0653, 0.4849, 0.202], ["O", 0.135, 0.7239, 0.8361], ["O", 0.7219, 0.3888, 0.369], ["Y", 0.2949, 0.7048, 0.9563], ["O", 0.0694, 0.9745, 0.0605], ["O", 0.7579, 0.6717, 0.3279], ["Zr", 0.6093, 0.8755, 0.9793], ["O", 0.5708, 0.2123, 0.1271], ["O", 0.7547, 0.9355, 0.0525], ["O", 0.3328, 0.3227, 0.0687], ["O", 0.6052, 0.1938, 0.8678], ["O", 0.5027, 0.7381, 0.9228], ["O", 0.3984, 0.1108, 0.7773], ["Y", 0.2184, 0.0113, 0.8152], ["O", 0.8742, 0.135, 0.0195], ["O", 0.912, 0.5155, 0.595], ["O", 0.8266, 0.7422, 0.6009], ["O", 0.358, 0.6596, 0.7454], ["O", 0.6995, 0.1429, 0.3564], ["Zr", 0.8432, 0.383, 0.5047], ["Zr", 0.791, 0.7956, 0.1963], ["Zr", 0.7145, 0.2262, 0.0173], ["Zr", 0.8252, 0.0226, 0.397], ["O", 0.4988, 0.9891, 0.0749], ["Y", 0.5931, 0.2877, 0.4702], ["Zr", 0.7716, 0.5036, 0.2392], ["O", 0.7425, 0.9549, 0.5597], ["Y", 0.0954, 0.1253, 0.4439], ["O", 0.5836, 0.9124, 0.8003], ["Y", 0.2809, 0.6451, 0.2826], ["O", 0.925, 0.4712, 0.3522], ["Y", 0.0655, 0.866, 0.2396], ["O", 0.6037, 0.537, 0.1898], ["O", 0.0867, 0.6639, 0.2923], ["Y", 0.618, 0.0685, 0.6951], ["O", 0.9818, 0.273, 0.5531], ["O", 0.1293, 0.5492, 0.0016], ["O", 0.294, 0.8656, 0.675], ["O", 0.9013, 0.847, 0.3493], ["O", 0.7027, 0.458, 0.6239], ["O", 0.2521, 0.3339, 0.7384], ["Zr", 0.4652, 0.7925, 0.7282], ["O", 0.7776, 0.371, 0.0938], ["O", 0.8019, 0.0287, 0.7904], ["O", 0.051, 0.8034, 0.5878], ["Zr", 0.7686, 0.6025, 0.7031], ["Zr", 0.0, 0.6732, 0.9419], ["Y", 0.9764, 0.6603, 0.4705], ["O", 0.1405, 0.5727, 0.5648], ["O", 0.1943, 0.967, 0.3444], ["O", 0.0228, 0.3467, 0.0579], ["O", 0.2508, 0.4628, 0.2663], ["Zr", 0.2836, 0.2876, 0.2997]]}, "run_times": ["r²SCAN and HSE06 on the channel's crystal in our DFT code (4 atoms): 11 s on 16 vCPUs (Intel Xeon).", "melt, quench and vibrations of the glass with PET-MAD, 6 runs (99 atoms): 1,968 to 2,516 s each on 4 vCPUs (AMD EPYC).", "r²SCAN relaxation of the glass in our DFT code, 6 runs (99 atoms): 97 to 996 s each on 16 vCPUs (AMD EPYC, Intel Xeon).", "levels of the glass in our DFT code, once with HSE06 and twice with dielectric-dependent PBE0, 6 runs (99 atoms): 216 to 471 s each on 16 vCPUs (AMD EPYC, Intel Xeon).", "melt and quench of the insulator on the channel with PET-MAD, 10 runs (276 atoms): 703 to 1,451 s each on 16 vCPUs (AMD EPYC, Intel Xeon).", "r²SCAN relaxation of the stack in our DFT code, 10 runs (366 atoms): 342 to 934 s each on 16 vCPUs (AMD EPYC, Intel Xeon)."]}